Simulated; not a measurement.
{"formula": "Sc4InN3", "space_group": "P6_3/mmc", "property": "surface energy and work function", "of": {"face": "(1 0 -1 1)", "terminations": ["Sc, with N (out of ScN) at 1.05 Å, In at 1.57 Å, Sc at 2.13 Å, Sc at 2.22 Å, Sc at 2.77 Å, N at 3.02 Å, N at 3.19 Å, ScN at 3.81 Å, Sc at 4.25 Å, In at 4.35 Å, N at 4.58 Å and Sc at 4.90 Å beneath it as cut", "In, with Sc at 0.64 Å, Sc at 1.20 Å, N at 1.45 Å, ScN at 2.24 Å, In at 2.77 Å, N at 3.01 Å, Sc at 3.33 Å, Sc at 3.42 Å, Sc (out of ScN) at 3.79 Å, Sc at 3.98 Å, N at 4.22 Å, N at 4.39 Å, N at 4.57 Å and ScN at 5.01 Å beneath it as cut"]}, "method": {"name": "r²SCAN on a slab", "program": "dft", "known_error": "In our r²SCAN tests, work functions were 0.2 eV too low on average and up to 0.7 (37 faces of 16 crystals), and five elements' mean surface energies within 21% of measurement; compounds' are untested."}, "notes": ["The surface stress is rough: in our test on one face of a metal, it went from 0.8 to 1.9 N/m with the mesh and the thickness.", "The cut isn't flat, but goes round some atoms.", "The cut breaks 34.2 Sc–Sc (3.12 to 3.22 Å), 14.7 Sc–N (2.17 to 2.33 Å), 6.1 Sc–In (3.15 Å) and 4.9 In–In (3.22 Å) bonds per nm², for the two new faces together.", "The slab's two sides differ, so its energy and stress are their means, and any pair of numbers is in the order of the terminations.", "The slab is bare and stoichiometric. A learned potential (PET-OMat) chose its cut and starting positions, from which r²SCAN relaxed it, with its middle held. A reconstruction may have been missed, and no other thickness was tried."], "structure": {"cell": {"a": 3.224, "c": 25.209}, "sites": [["Sc", "4e", 0, 0, 0.1492], ["Sc", "4f", "1/3", "2/3", 0.0497], ["In", "2c", "1/3", "2/3", 0.25], ["N", "2a", 0, 0, 0], ["N", "4f", "1/3", "2/3", 0.605]], "relaxed_in": "r²SCAN", "starting_structure": "a calculated one from the Open Quantum Materials Database", "slab": {"atoms": 64, "thickness_A": 11.1, "surface_cell": {"a": 3.22, "b": 25.41, "gamma": 86.4}}}, "values": {"mean_surface_energy_J_per_m2": 1.58, "work_function_eV": [3.01, 3.13], "mean_tensile_surface_stress_averaged_over_directions_N_per_m": 2.7, "outer_atoms_move_out_from_slab_middle_A": [{"Sc": -0.15}, {"In": 0.05}]}, "ground_state": {"method": "r²SCAN", "program": "dft", "energy_above_hull_meV_per_atom": 0, "magnetic_order": "none"}, "run_times": {"this_property": ["The learned potential PET-OMat, first guess at the structure, which DFT may not use (16 atoms): 10 s on 4 vCPUs (AMD EPYC).", "The learned potential PET-OMat, screening and relaxations of candidate slabs, 4 runs: from 47 s (at most 112 atoms, 1 face) to 2.1 min (at most 112 atoms, 12 faces) on 16 vCPUs (AMD EPYC), summing to 5.5 min.", "r²SCAN relaxation in a fixed cell, 3 runs (cell with vacuum): from 18 s (16 atoms, 144 k-points, 5 steps) to 4.0 min (64 atoms, 24 k-points, 5 steps) on 16 vCPUs (AMD EPYC), summing to 6.2 min.", "r²SCAN single point, 4 runs (16 atoms): from 27 s (867 k-points) to 5.6 min (1,224 k-points) on 4 vCPUs, summing to 11 min.", "r²SCAN single point, 2 runs (64 atoms, 51 k-points, cell with vacuum): 96 s to 4.1 min each on 16 vCPUs (AMD EPYC).", "Together these used 5.4 vCPU-hours.", "These runs were for 3 cuts of its faces together."]}}